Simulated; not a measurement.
{"formula": "SrCu4TiO(PO4)4", "space_group": "P42_12", "property": "piezoelectric response", "method": {"name": "r²SCAN, from the Berry phases and stresses of strained cells, the Born charges and the vibrations at Γ, at 0 K, with those charges from Berry phases, and with the electronic permittivity in HSE06, in its magnetic order", "program": "dft", "known_error": "In our tests of r²SCAN on three crystals like wurtzite, d₃₃ was 2 to 20% from the measured one, and a soft crystal's coefficients, or those whose electrons' and atoms' parts largely cancel, can be much further off; none of those tests was on a magnet."}, "notes": ["Perturbation theory here doesn't take r²SCAN with spin, so the electronic permittivity, on which k² and g rest in part, is HSE06's. In our tests HSE06's electronic permittivity was 5% below the measured one in MnO, and 7 to 25% below PBEsol+U's in four oxides.", "The coefficients are the independent ones of one domain, in Voigt's notation, with x along a and y in the plane of a and b. e is for a held strain, and d for a free crystal. Both change sign in the inverted crystal.", "The remaining notes are on the crystal's structure and ground state.", "r²SCAN can choose the wrong magnetic order, or give one to a crystal that really has none."], "caution": "The crystal's structure or ground state is in some doubt; see the notes after the results.", "structure": {"cell": {"a": 9.519, "c": 7.025}, "sites": [["Sr", "2a", 0, 0, 0], ["Cu", "8g", 0.0196, 0.2675, 0.3993], ["Ti", "2c", 0, 0.5, 0.9863], ["P", "8g", 0.1837, 0.7266, 0.744], ["O", "2c", 0, 0.5, 0.2285], ["O", "8g", 0.0956, 0.673, 0.9109], ["O", "8g", 0.1146, 0.8455, 0.2644], ["O", "8g", 0.1312, 0.6573, 0.5543], ["O", "8g", 0.1612, 0.1865, 0.2339]], "relaxed_in": "r²SCAN", "starting_structure": "a measured one from the Crystallography Open Database"}, "values": {"largest_longitudinal_e_C_per_m2": 0.0, "largest_longitudinal_d_pC_per_N": 0.0, "largest_shear_d_pC_per_N": 8.6, "size_of_hydrostatic_d_pC_per_N": 0.0, "largest_longitudinal_g_mV_m_per_N": 0.0, "largest_thickness_coupling_k2_percent": 0.0, "largest_shear_thickness_coupling_k2_percent": 0.4, "largest_clamped_film_e31f_C_per_m2": 0.21, "largest_harvesting_figure_GPa": 0.48, "e_C_per_m2": {"e14": 0.21}, "d_pC_per_N": {"d14": 8.6}, "elastic_constants_GPa": {"C11": 181, "C12": 21.5, "C13": 54.3, "C33": 131, "C44": 24.3, "C66": 51.2}}, "ground_state": {"method": "r²SCAN", "program": "dft", "energy_above_hull_meV_per_atom": 0, "magnetic_order": "antiferromagnetic"}, "notes_on_the_results": {"notes": ["Its symmetry allows a shear response alone, and no longitudinal one. Of e₁₄, +0.04 comes from the electrons with the atoms held, and +0.17 from the atoms' shifts, to which the vibration at 46 cm⁻¹ (89% Sr, by kinetic energy) gives +0.26.", "A plate's most nearly longitudinal thickness vibration has a coupling k² of under 0.1%, however the plate is cut. A shear thickness vibration's k² is up to 0.4%, with the normal along (x, y, z) = (0.60, 0.00, 0.80). Its motion is along (x, y, z) = (0.00, 1.00, 0.00), with an e of 0.10 C/m² in size and a stiffness at zero field of 33.9 GPa. The static permittivity along that normal is 8.4.", "In a film that its substrate holds in the plane, the transverse coefficient e₃₁,f, which is the charge on its faces for a stretch in the plane, is up to 0.21 C/m² in size, with the film's normal along (x, y, z) = (0.37, 0.91, 0.18). With that normal, e₃₁,f is +0.21 C/m² for a stretch along (x, y, z) = (0.71, −0.15, −0.69), against −0.20 for one across that. Of the +0.21, +0.04 comes from the electrons with the atoms held, and +0.17 from the atoms' shifts, to which the vibration at 46 cm⁻¹ (89% Sr, by kinetic energy) gives +0.27. The harvesting figure e₃₁,f²/ε is up to 0.48 GPa, with the normal along (x, y, z) = (0.37, 0.89, 0.26), where the film's relative permittivity is 10.6.", "The largest shear coefficient of any cut is 8.6 pC/N in size, with the field along any direction normal to c, and the shear in the plane normal to the field. The crystal isn't polar, so an equal pressure on all sides gives no polarisation.", "For comparison, the crystal was relaxed again and calculated wholly in PBEsol, with a U of 7 eV on Cu. Its volume there is 0.1% larger. Its gap on the k-mesh is then 2.14 eV. That gives a largest longitudinal e of 0.00 C/m² and d of 0.0 pC/N. That relaxation, and any run in PBEsol with phonons or Berry phases, count in this record's times, but not in its values.", "The remaining notes are on the crystal's structure and ground state.", "Without a U, the gap in r²SCAN of a compound with moments on an open d shell can be several times too narrow."]}, "run_times": {"this_property": ["r²SCAN finite-difference Γ-point phonons with their ground state (54 atoms, 24 k-points, spin-polarised): 34 min on 16 vCPUs (AMD EPYC).", "r²SCAN single point with Berry-phase polarisation, 50 runs (54 atoms, spin-polarised): from 34 s (36 k-points) to 2.4 min (80 k-points) on 16 vCPUs, summing to 50 min.", "HSE06 single point (54 atoms, 8 k-points, spin-polarised): 1.8 min on 16 vCPUs (AMD EPYC).", "HSE06 DFPT permittivity and Born charges with their ground state (54 atoms, 8 k-points, further k-points of its own for the field's response, spin-polarised): 16 min on 32 vCPUs (AMD EPYC).", "PBEsol+U single point, 2 runs (54 atoms, 16 k-points, spin-polarised): 40 to 42 s each on 4 vCPUs (AMD EPYC).", "PBEsol+U single point (54 atoms, 72 k-points, spin-polarised): 61 s on 16 vCPUs (AMD EPYC).", "PBEsol+U search for the lowest filling of the orbitals (54 atoms, 4 k-points, spin-polarised, light settings): 57 s on 4 vCPUs (AMD EPYC).", "PBEsol+U relaxation (54 atoms, 16 k-points, spin-polarised, 6 steps): 34 s on 16 vCPUs (AMD EPYC).", "PBEsol+U single point with band energies, 2 runs (54 atoms, 72 k-points, spin-polarised): 77 s (bands at 35 k-points) and 1.8 min (bands at 42 k-points) on 16 vCPUs (AMD EPYC).", "PBEsol+U DFPT Γ-point phonons, permittivity and Born charges with their ground state (54 atoms, 24 k-points, further k-points of its own for the field's response, spin-polarised): 14 min on 16 vCPUs (AMD EPYC).", "PBEsol+U single point with Berry-phase polarisation, 5 runs (54 atoms, 36 k-points, spin-polarised): 35 to 63 s each on 16 vCPUs (AMD EPYC), summing to 4.0 min.", "Together these used 37 vCPU-hours."]}}